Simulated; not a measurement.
{"formula": "ZrGe2O6", "space_group": "C2/c", "property": "Seebeck coefficient against doping and temperature", "of": {"carriers": "electrons"}, "method": {"name": "Boltzmann equation at a constant relaxation time, on HSE06's bands with spin–orbit coupling, as our own script fitted them to its levels and r²SCAN's", "program": "The DFT code and BoltzTraP2 26.3.1"}, "notes": ["BoltzTraP2 interpolated the bands from 176 k-points that symmetry leaves distinct, and misses further points near the edges by about 2 meV.", "Each mass is that of one parabolic band with as many electrons and the same conductivity or Seebeck coefficient.", "While one sign of carrier conducts, the coefficient depends on how the relaxation time changes with energy, and not on its length. The second set of values has scattering in proportion to the density of states, which in doped crystals missed measurements by more, nearly always falling short, and sometimes had the wrong sign.", "Doping only moves the Fermi level in the static crystal's bands, which is crude at 10²¹ per cm³. Phonon drag and polarons are left out, and whether the crystal can be so doped or so heated isn't calculated.", "The remaining notes are on the crystal's structure and ground state.", "The gap in r²SCAN is typically 20 to 30% too narrow, by our tests."], "caution": "Some of these results are doubtful; see the notes after them.", "structure": {"cell": {"a": 10.239, "b": 9.358, "c": 5.659, "beta": 109.38}, "sites": [["Zr", "4e", 0, 0.1094, 0.25], ["Ge", "8f", 0.2014, 0.4182, 0.2507], ["O", "8f", 0.1159, 0.0618, 0.6303], ["O", "8f", 0.1339, 0.492, 0.9538], ["O", "8f", 0.1455, 0.2426, 0.23]], "relaxed_in": "r²SCAN", "starting_structure": "a calculated one from the Alexandria database"}, "values": {"net_doping_per_cm3": [1e+18, 1e+19, 1e+20, 1e+21], "seebeck_coefficient_microvolt_per_K": {"300 K": [-488, -295, -134, -41], "600 K": [-604, -407, -222, -73], "900 K": [-662, -464, -271, -97]}, "seebeck_coefficient_with_scattering_by_density_of_states_microvolt_per_K": {"300 K": [-414, -222, -67, -29], "600 K": [-520, -324, -145, -46], "900 K": [-587, -390, -202, -60]}, "seebeck_coefficient_by_axis_microvolt_per_K": {"best conducting": {"300 K": [-493, -300, -138, -42], "600 K": [-608, -411, -225, -74], "900 K": [-665, -467, -274, -97]}, "second": {"300 K": [-491, -297, -137, -42], "600 K": [-607, -410, -224, -74], "900 K": [-665, -467, -273, -97]}, "third": {"300 K": [-448, -253, -85, -1], "600 K": [-538, -341, -155, -31], "900 K": [-597, -399, -208, -77]}}, "conductivity_over_relaxation_time_1e18_per_ohm_m_s": {"300 K": [0.036, 0.36, 3.3, 25], "600 K": [0.031, 0.31, 3.0, 23], "900 K": [0.027, 0.27, 2.6, 21]}, "conductivity_over_relaxation_time_by_axis_1e18_per_ohm_m_s": {"best conducting": {"300 K": [0.056, 0.56, 5.3, 41], "600 K": [0.05, 0.5, 4.8, 39], "900 K": [0.045, 0.45, 4.4, 36]}, "second": {"300 K": [0.044, 0.43, 4.0, 31], "600 K": [0.038, 0.38, 3.7, 30], "900 K": [0.034, 0.34, 3.3, 27]}, "third": {"300 K": [0.0088, 0.084, 0.57, 1.3], "600 K": [0.0049, 0.048, 0.38, 1.2], "900 K": [0.0031, 0.031, 0.27, 1.2]}}, "fermi_level_above_the_conduction_band_bottom_eV": {"300 K": [-0.08, -0.02, 0.07, 0.26], "600 K": [-0.23, -0.1, 0.03, 0.25], "900 K": [-0.4, -0.22, -0.03, 0.23]}, "conductivity_mass_in_electron_masses": {"300 K": [0.78, 0.79, 0.85, 1.1], "600 K": [0.91, 0.91, 0.95, 1.2], "900 K": [1.0, 1.0, 1.1, 1.3]}, "seebeck_mass_in_electron_masses": {"300 K": [0.96, 0.98, 1.1, 1.4], "600 K": [1.2, 1.2, 1.2, 1.3], "900 K": [1.2, 1.2, 1.2, 1.2]}, "highest_power_factor_over_relaxation_time_1e10_W_per_m_K2_s": {"300 K": 6.5, "600 K": 18, "900 K": 26}, "doping_at_that_power_factor_per_cm3": {"300 K": 3e+20, "600 K": 3e+20, "900 K": 4e+20}, "seebeck_coefficient_at_that_power_factor_microvolt_per_K": {"300 K": -88, "600 K": -138, "900 K": -164}, "with_a_coefficient_of_at_least_100_microvolt_per_K": {"highest_power_factor_over_relaxation_time_1e10_W_per_m_K2_s": {"300 K": 6.4}, "doping_at_that_power_factor_per_cm3": {"300 K": 2e+20}, "seebeck_coefficient_at_that_power_factor_microvolt_per_K": {"300 K": -100}}, "gap_of_these_bands_eV": 6.05}, "ground_state": {"method": "r²SCAN", "program": "dft", "energy_above_hull_meV_per_atom": 69, "magnetic_order": "none"}, "notes_on_the_results": {"notes": ["The bands are r²SCAN's, corrected by a fit to HSE06's own levels at 38 k-points. Near the edges the fit misses a point that is left out of it by about 7 meV, on average.", "The bands have a gap of 6.05 eV, against a gap of 4.84 eV in r²SCAN with spin–orbit coupling.", "Within 0.3 eV of their bottom, the conduction bands have minima at Γ (one valley).", "The values without an axis are for grains of all orientations side by side. In so low a symmetry the axes are the conductivity's principal ones, which are found anew at each doping and temperature. It can conduct under 5% as well along the third as it does at best, so the coefficient there is of little use.", "The highest power factor is sought among the dopings of 10¹⁷ to 10²¹ per cm³ that give the coefficient the carriers' own sign, and leave the Fermi level within 0.5 eV of the gap. At 300 K its coefficient is under 100 μV/K in size, so the carriers' own conduction of heat would leave a poor thermoelectric."], "on_the_method": {"known_error": "In our only tests with gaps over 1 eV in r²SCAN, on three oxides and TiCoSb, whose gaps reach 2.2 eV, it fell short of all 14 measured coefficients, typically by a third."}}, "run_times": {"this_property": ["r²SCAN+SOC single point with band energies, 7 runs (18 atoms, 36 k-points): from 7 s (bands at 6 k-points) to 36 s (bands at 60 k-points) on 16 vCPUs (AMD EPYC), summing to 2.7 min.", "Gaussian-process model of a hybrid's correction to the bands, 3 runs: 2 to 3 s each on 4 vCPUs (AMD EPYC), summing to 8 s.", "HSE06+SOC single point with band energies, 3 runs (18 atoms, 18 k-points, light settings): from 2.4 min (bands at 9 k-points) to 3.4 min (bands at 12 k-points) on 16 vCPUs (AMD EPYC), summing to 8.3 min.", "BoltzTraP2, band interpolation and Boltzmann transport (18 atoms, 19 bands, 176 irreducible k-points): 10 s on 4 vCPUs (AMD EPYC).", "BoltzTraP2, band interpolation and search for valleys (18 atoms, 19 bands, 176 irreducible k-points): 4 s on 4 vCPUs (AMD EPYC).", "Together these used 2.9 vCPU-hours."]}}